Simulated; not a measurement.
{"formula": "BaMg5In7", "space_group": "Imm2", "property": "relaxed structure and formation energy", "method": {"name": "r²SCAN", "program": "dft", "known_error": "On alloys and other crystals with few anions or none in our tests, it missed measured formation enthalpies by 0.05 eV per atom and volumes by 1.5% on average. Its competing phases and elements may have used any of our builds. Put on one zero, their energies agreed within 0.13 meV per atom in nine of ten, but about one magnetic run in fifty ended in another state."}, "notes": ["A learned potential took the relaxation's first steps, and DFT finished it. No distortion of lower symmetry was looked for, except any that an order of spins or orbitals brings, so the crystal may be unstable against one.", "The hull is built from a list of measured and predicted phases of these elements, in the same method. Most of those were relaxed by a learned potential and then loosely by DFT, which in a few left the potential's cell as it was.", "The states at the Fermi level are averaged over about 0.1 eV.", "A label such as Mg1 counts that element's sites, in the structure's order.", "The formation energy is relative to bcc Ba, hcp Mg and tetragonal In.", "Our list of phases has no other structure of this formula, so none was compared."], "structure": {"cell": {"a": 6.312, "b": 10.332, "c": 10.119}, "sites": [["Ba", "2a", 0, 0, 0], ["Mg", "2b", 0, 0.5, 0.2648], ["Mg", "8e", 0.2476, 0.2522, 0.747], ["In", "2a", 0, 0, 0.3523], ["In", "2a", 0, 0, 0.6513], ["In", "2b", 0, 0.5, 0.7244], ["In", "4d", 0, 0.2916, 0.4924], ["In", "4d", 0, 0.3484, 0.0013]], "relaxed_in": "r²SCAN", "before_relaxation": {"source": "a calculated one from the Alexandria database", "space_group": "Imm2", "cell": {"a": 6.301, "b": 10.434, "c": 10.267}, "sites": [["Ba", "2a", 0, 0, 0], ["Mg", "2b", 0, 0.5, 0.2664], ["Mg", "8e", 0.2485, 0.2519, 0.7467], ["In", "2a", 0, 0, 0.3508], ["In", "2a", 0, 0, 0.652], ["In", "2b", 0, 0.5, 0.7206], ["In", "4d", 0, 0.293, 0.4916], ["In", "4d", 0, 0.3489, 0.0014]]}}, "values": {"formation_energy_eV_per_atom": -0.24, "energy_above_hull_meV_per_atom": 38, "cohesive_energy_eV_per_atom": 2.35, "band_gap_eV": 0.0, "states_at_fermi_level_per_eV_per_atom": 0.36, "unenhanced_sommerfeld_coefficient_mJ_per_K2_per_mol_of_atoms": 0.86, "density_g_per_cm3": 5.35, "volume_Å3_per_atom": 25.38, "magnetic_order": "none", "dimensions_of_bonding": 3, "is_polar": true, "nearest_neighbours_Å": {"Mg–In": 2.98, "In–In": 3.03, "Mg–Mg": 3.06, "Ba–In": 3.53}, "neighbours": {"Ba": "10 In at 3.53 to 3.89 Å and 10 Mg (4 at 3.92, 2 at 3.95 and 4 at 3.97 Å)", "Mg1": "4 Mg at 3.06 Å, 6 In (2 at 3.09, 2 at 3.15 and 2 at 3.36 Å) and 2 Ba at 3.95 Å [distorted icosahedron]", "Mg2": "7 In at 2.98 to 3.20 Å, 3 Mg (1 at 3.06, 1 at 3.13 and 1 at 3.19 Å) and 2 Ba at 3.92 and 3.97 Å [icosahedron]", "In1": "5 In (1 at 3.03, 2 at 3.33 and 2 at 3.41 Å), 4 Mg at 3.20 Å and 1 Ba at 3.56 Å", "In2": "3 In (1 at 3.03 and 2 at 3.42 Å), 6 Mg (4 at 3.19 and 2 at 3.36 Å) and 1 Ba at 3.53 Å", "In3": "4 Mg at 3.01 Å, 6 In (2 at 3.18, 2 at 3.21 and 2 at 3.41 Å) and 2 Ba at 3.89 Å [distorted icosahedron]", "In4": "5 Mg (2 at 2.98, 2 at 3.04 and 1 at 3.15 Å), 5 In at 3.18 to 3.47 Å and 2 Ba at 3.82 Å", "In5": "5 Mg (1 at 3.09, 2 at 3.13 and 2 at 3.17 Å), 4 In (1 at 3.13, 1 at 3.21 and 2 at 3.47 Å) and 1 Ba at 3.60 Å"}, "lowest_mixture_of_other_formulas": [{"formula": "Mg2In", "space_group": "P-62m", "share_of_atoms": 0.462, "formation_energy_eV_per_atom": -0.13, "structure_is_from": "the Materials Project"}, {"formula": "BaIn4", "space_group": "I4/mmm", "share_of_atoms": 0.385, "formation_energy_eV_per_atom": -0.513, "structure_is_from": "the Materials Project"}, {"formula": "MgIn", "space_group": "P4/mmm", "share_of_atoms": 0.154, "formation_energy_eV_per_atom": -0.136, "structure_is_from": "the Materials Project"}], "energy_above_that_mixture_meV_per_atom": 38}, "notes_on_the_results": {"notes": ["The relaxed crystal is itself among the listed phases, one from Alexandria.", "No moments survive from a start with parallel spins."]}, "run_times": {"relaxation_and_ground_state": ["The learned potential PET-MAD, first guess at the structure, which DFT may not use (13 atoms): 13 s on 4 vCPUs (AMD EPYC).", "r²SCAN single point, 3 runs (13 atoms): from 18 s (96 k-points, light settings) to 33 s (96 k-points, spin-polarised, light settings) on 4 vCPUs (AMD EPYC), summing to 77 s.", "r²SCAN single point (13 atoms, 288 k-points): 14 s on 16 vCPUs (AMD EPYC).", "r²SCAN relaxation (13 atoms, 144 k-points, 7 steps): 20 s on 16 vCPUs (AMD EPYC).", "r²SCAN single point with band energies (13 atoms, 160 k-points, bands at 139 k-points): 23 s on 16 vCPUs (AMD EPYC).", "Together these used 21 vCPU-minutes."]}}